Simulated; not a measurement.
{"formula": "Ti3VRu2", "space_group": "P4/mmm", "property": "magnetic ground state among collinear orders", "method": {"name": "r²SCAN", "program": "dft", "known_error": "On metals of V to Ni other than oxides and halides in our tests, it told rightly whether a magnet has a net moment or is an antiferromagnet in 82 of 96, made strong magnets' net moments 14% too large on average, and gave moments to 13 of 22 that have no magnetic order. Its competing phases and elements may have used any of our builds. Put on one zero, their energies agreed within 0.13 meV per atom in nine of ten, but about one magnetic run in fifty ended in another state."}, "notes": ["The moments are spins alone, and a site's is that within a sphere whose radius is about 0.4 of its atom's shortest bond.", "Plain r²SCAN's moments in the antiferromagnetic metals that we tested were about right where the measured ones are large, but 1 to 2 μB too high where those are about 2 μB or less. Plain r²SCAN also gives moments, small or large, to many metals that have no magnetic order."], "caution": "Some of these results are doubtful; see the notes after them.", "structure": {"cell": {"a": 3.088, "c": 9.367}, "sites": [["Ti", "1a", 0, 0, 0], ["Ti", "2g", 0, 0, 0.3245], ["V", "1d", 0.5, 0.5, 0.5], ["Ru", "2h", 0.5, 0.5, 0.1641]], "relaxed_in": "r²SCAN", "starting_structure": "a calculated one from the Alexandria database"}, "values": {"magnetic_order": "antiferromagnetic", "kind_of_order_is_decided_in_this_method": true, "net_moment_μB_per_formula_unit": 0.0, "site_moments_μB": {"V": [2.02, -2.02]}, "list_of_orders": [{"order": "the ground state's order (spins opposed in all of the V–V pairs at 3.09 Å, none at 4.37 Å and none at 9.32 Å)", "energy_meV_per_magnetic_atom": -254}, {"order": "spins opposed in all of the V–V pairs at 3.09 Å, none at 4.37 Å and all at 9.32 Å", "energy_meV_per_magnetic_atom": -245}, {"order": "spins opposed in half of the V–V pairs at 3.09 Å, half at 4.37 Å and none at 9.32 Å", "energy_meV_per_magnetic_atom": -144}, {"order": "spins opposed in half of the V–V pairs at 3.09 Å, all at 4.37 Å and none at 9.32 Å", "energy_meV_per_magnetic_atom": -120}, {"order": "parallel spins", "energy_meV_per_magnetic_atom": 0}]}, "ground_state": {"method": "r²SCAN", "program": "dft", "energy_above_hull_meV_per_atom": 0}, "notes_on_the_results": {"notes": ["By their coarse meshes of k-points, the list's energies can be several meV off.", "Spins are opposed in all of the V–V pairs at 3.09 Å and in none at 4.37 Å. The spins form alternating (110) layers, 2.2 Å apart.", "This is the lowest state found from eight collinear starts. The list's distances and energies, per V, are from rougher runs with fewer k-points, on the structure relaxed from parallel spins. With the two compared states relaxed and with the full k-points, this state lies 266 meV per V below parallel spins. The list leaves out further states, from −117 up."]}}